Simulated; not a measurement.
{"formula": "GdPt2Sn", "space_group": "P6_3/mmc", "property": "Bader charges", "method": {"name": "r²SCAN, with Bader's analysis of the density", "program": "our DFT code", "known_error": "In our tests on over 100 crystals, our DFT code's and VASP's mean charges of an element differed by 0.01 e in the median, and by about 0.3 e at most, in perchlorates, where our DFT code's match a calculation with all the electrons."}, "notes": ["A Bader charge is not an oxidation state: in a salt it's usually smaller, and in an alloy it also counts how the atoms share the space.", "Our own script averages the atoms' charges, and gives any maximum of the density on a bond between two like atoms of a non-metal or metalloid to those atoms.", "Electrons between the atoms, as in an electride, count as an atom's unless the density has a maximum there.", "The values leave out spin–orbit coupling.", "The remaining notes are on the crystal's structure and ground state.", "r²SCAN can choose the wrong magnetic order in a metal."], "caution": "The crystal's structure or ground state is in some doubt; see the notes after the results.", "values": {"mean_charges_e": {"Gd": 1.71, "Pt": -1.16, "Sn": 0.62}, "mean_basin_volumes_Å3": {"Gd": 16.4, "Pt": 23.1, "Sn": 19.3}}, "structure": {"cell": {"a": 4.545, "c": 9.158}, "sites": [["Gd", "2c", "1/3", "2/3", 0.25], ["Pt", "4f", "1/3", "2/3", 0.5878], ["Sn", "2a", 0, 0, 0]], "relaxed_in": "r²SCAN", "starting_structure": "a measured one from the Crystallography Open Database"}, "ground_state": {"method": "r²SCAN", "program": "our DFT code", "energy_above_hull_meV_per_atom": 0, "magnetic_order": "ferromagnetic", "kind_of_order_is_decided_in_this_method": false}, "notes_on_the_results": {"notes": ["The remaining notes are on the crystal's structure and ground state.", "Learned potentials relaxed some other structures of this formula and put them higher, and DFT didn't calculate them, so one may still be lower.", "The magnetic order is undecided, since the lowest states are too close to rank with confidence."]}, "run_times": {"this_property": ["Our DFT code, r²SCAN single point with Bader charges (8 atoms, 864 k-points, spin-polarised): 84 s on 4 vCPUs (AMD EPYC)."]}}